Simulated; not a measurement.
{"formula": "Rb4CePm3S8", "space_group": "R-3m", "property": "band gap", "method": {"name": "HSE06, without phonons or spin–orbit coupling", "program": "our DFT code", "known_error": "We have no test on such magnets, and in our tests on 44 magnetic insulators of 3d metals HSE06 missed the measured gap by 0.7 eV on average."}, "notes": ["Whether the gap is direct is left open, since the calculated cell is nearly 4 copies of a smaller one, whose bands it folds together.", "Real 4f levels can lie within the gap, and absorb light below it.", "The remaining notes are on the crystal's structure and ground state.", "Pm is calculated as trivalent, with its 4f electrons held in the core, so their moment and levels are left out. Its PAW file is pslibrary's, regenerated with an added f projector that was set by agreement with VASP.", "r²SCAN leaves the 4f electron of trivalent Ce at the Fermi level, which can make an insulator a metal. A partly filled 4f shell has several states in r²SCAN, and a calculation can end in one that is up to 0.1 eV per atom above the lowest.", "r²SCAN+rVV10 can choose the wrong magnetic order, or give one to a crystal that really has none."], "caution": "The crystal's structure or ground state is in some doubt; see the notes after the results.", "values": {"band_gap_eV": 2.85, "gap_type": null, "least_direct_gap_eV": null}, "structure": {"cell": {"a": 8.361, "c": 22.866}, "sites": [["Rb", "3a", 0, 0, 0], ["Rb", "9e", 0.5, 0, 0], ["Ce", "3b", 0, 0, 0.5], ["Pm", "9d", 0.5, 0, 0.5], ["S", "6c", 0, 0, 0.2329], ["S", "18h", 0.1653, 0.8347, 0.1003]], "relaxed_in": "r²SCAN+rVV10", "starting_structure": "a calculated one from the Alexandria database"}, "ground_state": {"method": "r²SCAN+rVV10", "program": "our DFT code", "energy_above_hull_meV_per_atom": 0, "band_gap_eV": 0.67, "magnetic_order_without_the_4f_moments_of_Pm": "ferromagnetic", "kind_of_order_is_decided_in_this_method": false}, "notes_on_the_results": {"notes": ["The remaining notes are on the crystal's structure and ground state.", "The magnetic order is undecided, since the lowest states are too close to rank with confidence. The spins lie 8.4 Å or more apart and hardly couple, so they would be paramagnetic at all but the lowest temperatures."]}, "run_times": {"this_property": ["Our DFT code, HSE06 single point with band energies (16 atoms, 16 k-points, bands at 3 k-points, spin-polarised): 3.7 min on 16 vCPUs (Intel Xeon)."]}}